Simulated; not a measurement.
{"formula": "Ti3Ta2Al3", "space_group": "Immm", "property": "magnetic moments under pressure", "method": {"name": "r²SCAN, from cells of slightly less and more volume with the shape and atoms relaxed, at 0 K", "program": "dft", "known_error": "In our tests of r²SCAN on three strongly magnetic metals, the net moment's fall with pressure was within 12% of the measured one in two of them, but three times too small in YFe₂, and in 29 crystals whose d ln m/d ln V was 1 or more, another meta-GGA found no magnetic order in half, and typically differed by a factor of two in the rest."}, "notes": ["The values leave out spin–orbit coupling.", "The remaining notes are on the crystal's structure and ground state.", "r²SCAN can give a metal moments that are too large, or that the real one lacks, and can choose the wrong order."], "caution": "The crystal's structure or ground state is in some doubt; see the notes after the results.", "values": {"log_moment_slope_with_log_volume": 3.92, "hydrostatic_bulk_modulus_GPa": 138}, "structure": {"cell": {"a": 3.948, "b": 4.041, "c": 16.694}, "sites": [["Ti", "2a", 0, 0, 0], ["Ti", "4j", 0.5, 0, 0.1193], ["Ta", "4i", 0, 0, 0.2461], ["Al", "2c", 0.5, 0.5, 0], ["Al", "4j", 0.5, 0, 0.3754]], "relaxed_in": "r²SCAN", "starting_structure": "a calculated one from the Alexandria database"}, "ground_state": {"method": "r²SCAN", "program": "dft", "energy_above_hull_meV_per_atom": 57, "magnetic_order": "antiferromagnetic", "kind_of_order_is_decided_in_this_method": false}, "notes_on_the_results": {"notes": ["With 2% less and more volume (steps of 0.02 in ln V), and the shape and atoms relaxed, in the same magnetic order, the pressure changes by +2.87 and −2.65 GPa, which is a bulk modulus of 138 GPa. Each 1% of volume changes a by 0.41%, b by 0.22% and c by 0.37%.", "The integral of the spin density's size, which is 0.14 μB per atom, changes by −7.29% when squeezed and by +8.38% when stretched, so d ln m/d ln V is 3.92.", "The remaining notes are on the crystal's structure and ground state.", "The magnetic order is undecided, since the lowest states are too close to rank with confidence."]}, "run_times": {"this_property": ["r²SCAN relaxation in a fixed cell, 9 runs (16 atoms, 405 k-points, spin-polarised): from 26 s (3 steps) to 1.7 min (4 steps) on 16 vCPUs, summing to 8.9 min."]}}